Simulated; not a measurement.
{"material": "amorphous Sn₃₉Ga₂₂Zn₂₂Al₁₇ oxide", "nominal_atomic_percent": {"Al": 6.58, "Ga": 8.51, "O": 61.32, "Sn": 15.09, "Zn": 8.51}, "how_its_cells_were_made": "The learned potential PET-MAD-S 1.6 cooled 6 melts of about 100 atoms (starting temperature 3200 to 3600 K) at 70 to 80 K/ps, with its pressure corrected to DFT's, to 45% of their starting temperature, and then to 300 K in a few ps. VASP, in r²SCAN+rVV10 without spin, then relaxed each glass's atoms and volume at 0 K. Springs kept the hot anions from pairing. So fast a quench leaves more disorder than a real glass has, and the composition may really crystallise or unmix.", "cells": 6, "density": {"method": "The volume that VASP's r²SCAN+rVV10 gave after the learned potential's quench.", "known_error": "It was 4% from the measured density (root mean square) in 45 oxide glasses and dense films.", "g_per_cm3": 5.64}, "thermal_conductivity": {"method": "Calculated by the harmonic theory of Allen and Feldman, in r²SCAN+rVV10 without spin, by our plane-wave PAW DFT code. That relaxed each cell's atoms again at its volume, to 0.003 eV/Å, and found its force constants by perturbation theory, at 500 eV and Γ. They were interpolated to 4×4×4 wavevectors, with the long-ranged forces of the Born charges. A mode's diffusivity sums its couplings to the others by the heat flux, and we gave that sum's delta function a Gaussian's standard deviation of 1.2 meV, which is four spacings of the lower half of the modes. The modes have Bose–Einstein statistics, and the structure is frozen at every temperature. Anharmonicity, the long free paths of sound waves, any electrons' heat and a film's interfaces are left out.", "known_error": "It usually reads low, and it failed its check on films. For about 55 bulk oxide glasses at room temperature, it gave a median 0.8 of the measured value, and 0.65 to 1.1 for eight in ten. About a quarter of those were measured as diffusivities, which we multiplied by our own heat capacities. For 19 oxide and nitride films the median was 0.8 too, but that range was 0.5 to 1.6, and it predicted the changes between one laboratory's films no better than assuming none. In–Zn and In–Ga–Zn oxides read 0.45 to 0.75, and no oxide of Hf or Zr could be checked. Other temperatures are nearly unchecked, and the cold values can be much lower still, as Si₃N₄'s was at 100 K.", "numerical_tests": "In tests on three to fourteen oxide cells each, other k-points, a higher cutoff or HSE06 moved the value at 300 K by under 2%. Twice the atoms moved Al₂O₃'s by 2%, and SiO₂'s by −1 ± 8%. VASP's force constants, with our own sum, agreed within 3% in two cells.", "cautions": ["Some of these results are doubtful; see the notes after them."], "at_300_k_w_per_m_k": 0.826, "its_standard_error_over_the_cells": 0.02, "by_cell_at_300_k_w_per_m_k": {"1": 0.847, "2": 0.807, "3": 0.796, "4": 0.897, "5": 0.811, "6": 0.799}, "thermal_diffusivity_at_300_k_mm2_per_s": 0.325, "by_temperature_w_per_m_k": {"100 K": 0.434, "150 K": 0.588, "200 K": 0.695, "250 K": 0.772, "300 K": 0.826, "400 K": 0.894, "500 K": 0.932, "600 K": 0.954}, "notes_on_the_results": {"cautions": ["In cell 5, the Bragg reflections are near or over our limit for a glass, so there may be some crystalline order."]}}, "minimum_thermal_conductivity": {"method": "Cahill and Pohl's formula, for comparison, with the speeds of sound from Voigt's averages of VASP's r²SCAN+rVV10 elastic constants. For those a learned potential proposed how the ions follow a strain.", "known_error": "For about 75 oxides and nitrides, the value at 300 K was a median 1.0 times the measured one, and 0.7 to 1.6 for eight in ten. Such cells' Young's moduli average about a fifth under the measured ones, so the speeds are probably a tenth low.", "longitudinal_and_transverse_speeds_km_per_s": [5.52, 2.89], "at_300_k_w_per_m_k": 1.0, "at_high_temperature_w_per_m_k": 1.2}, "thermodynamics": {"method": "Our harmonic sums over the same r²SCAN+rVV10 modes of our DFT code, at constant volume.", "known_error": "They weren't checked against measurements. They leave out anharmonicity, expansion, the glass transition and the configurational entropy.", "heat_capacity_j_per_g_k": {"100 K": 0.182, "150 K": 0.276, "200 K": 0.351, "250 K": 0.408, "300 K": 0.45, "400 K": 0.506, "500 K": 0.538, "600 K": 0.557}, "vibrational_entropy_at_300_k_j_per_k_and_mole_of_atoms": 19.0, "zero_point_energy_mev_per_atom": 71.1}, "vibrations": {"method": "Our sums over the same harmonic r²SCAN+rVV10 modes and Allen–Feldman diffusivities of our DFT code, with the cells pooled. A participation ratio is 1 where all atoms share a mode's energy equally.", "known_error": "They weren't checked against measurements. In four cells of various glasses, VASP's wavenumbers agreed within about 5 cm⁻¹ (root mean square). So small a cell describes the lowest band poorly, and overstates a localised mode's participation ratio.", "columns": ["per cent of the modes", "their mean diffusivity in mm²/s", "per cent of the conductivity at 300 K", "their mean participation ratio at Γ", "per cent of the infrared intensity at Γ, by the Born charges of every cell"], "by_wavenumber_per_cm": {"0 to 50": [1.2, 1.052, 5.2, 0.13, 0.2], "50 to 100": [6.6, 0.52, 14.2, 0.24, 0.9], "100 to 150": [9.6, 0.432, 16.7, 0.3, 1.5], "150 to 200": [9.3, 0.397, 14.6, 0.37, 2.9], "200 to 250": [8.6, 0.355, 11.5, 0.4, 5.5], "250 to 300": [8.0, 0.288, 8.4, 0.4, 6.1], "300 to 350": [6.6, 0.237, 5.3, 0.37, 7.9], "350 to 400": [5.9, 0.212, 4.0, 0.31, 7.7], "400 to 450": [6.1, 0.204, 3.7, 0.29, 9.0], "450 to 500": [5.8, 0.224, 3.6, 0.29, 10.5], "500 to 550": [5.8, 0.239, 3.5, 0.27, 10.9], "550 to 600": [6.0, 0.232, 3.2, 0.26, 12.3], "600 to 650": [5.3, 0.223, 2.5, 0.24, 7.0], "650 to 700": [4.8, 0.193, 1.7, 0.18, 5.7], "700 to 750": [3.9, 0.162, 1.0, 0.14, 4.1], "750 to 800": [3.4, 0.137, 0.7, 0.1, 4.3], "800 to 850": [1.8, 0.095, 0.2, 0.06, 1.9], "850 to 900": [0.8, 0.028, 0.0, 0.03, 1.1], "900 to 950": [0.2, 0.025, 0.0, 0.02, 0.3], "1000 to 1050": [0.1, 0.012, 0.0, 0.02, 0.2]}}, "dielectric_response": {"method": "Perturbation theory in r²SCAN+rVV10 by our DFT code, on a shifted 2×2×2 mesh, with the ions' part from the harmonic modes at Γ. One soft mode can dominate that part in a cell, so these are medians over every cell.", "known_error": "These weren't themselves checked against measurements. In 356 oxide cells both constants were a median 2% above those of a method in VASP, whose static constant erred by about 25% against measured oxides. That one was 1.6 to 1.8 times too high for five of nine films with much La or Zr, and only 0.4 to 0.6 of the four highest measured constants, those of Nb₂O₅, SrTa₂O₆, LaLuO₃ and a bismuth borate.", "electronic_dielectric_constant": 3.81, "static_dielectric_constant": 13.7, "mean_born_charges_e": {"Al": 2.9, "Ga": 3.02, "O": -2.01, "Sn": 3.99, "Zn": 2.17}}, "run_times": ["r²SCAN+rVV10 relaxation, perturbation theory with a field and Allen–Feldman sums in our DFT code, 6 runs (98 to 101 atoms): 489 to 609 s each on 16 vCPUs (AMD EPYC)."]}